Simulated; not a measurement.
{"step": "AlH3(N(CH3)3)* → AlH2(N(CH3)3)* + H*", "covered_by": "CH3*, 12 in the cell, or 8.8 a nm²", "face": "γ-TiAl(110)", "about": "Part of a network of reactions for the thermal atomic layer deposition of TiAl on itself. The slab was cut from the crystal at rev-vdW-DF2's lattice (a = 2.808, c = 4.064 Å), and is 8.4 Å thick, with its lowest 57% of atoms held and Al outermost. Its indices are those of the usual four-atom cell, whose a is √2 times that one. In rev-vdW-DF2 it had the lowest surface energy, by only 1 to 3%, of 8 endings of 5 low-index faces that aren't polar, each in its smallest cell, at chemical potentials midway between those of the film's equilibria with its two neighbouring solids. In rev-vdW-DF2's tests of this slab with Cl, CO and an adatom, a finer k-mesh than the energies' moved an energy of adsorption by up to 0.02 eV (1.3%), a wider cell (where the site was the same) by 0.02 eV (1.4%), and more held layers by 0.09 eV (6.0%), where the percentages are of those energies' mean size. The film is taken to be this form of the crystal, though it may grow in another, or be amorphous. The clean slab has no moment in rev-vdW-DF2, but r²SCAN+rVV10 has a magnetic state that is 5 meV an atom lower, which isn't used.", "method": "Plane-wave PAW DFT in our DFT code. rev-vdW-DF2 made the structures and vibrations, from starts that learned potentials proposed, and r²SCAN+rVV10, optB88-vdW and RPBE are single points on those structures. optB88-vdW is close kin to rev-vdW-DF2, so their agreement shows little. RPBE has no dispersion, so it binds large fragments too weakly, to the slab and to each other. A star marks what is adsorbed. Energies are electronic, with no zero-point energy unless they say so. PET-MAD ran with D3 dispersion. The slab is Al48Ti36, with its lowest 48 atoms held, in a cell of 1.37 nm² by 27.5 Å, with a dipole correction. Its k-mesh is 2×2 shifted for structures and 3×3 for energies, which are extrapolated from a Gaussian smearing of 0.2 eV. Each energy had a search for lower electronic states. rev-vdW-DF2's also tested for a magnet, and the other methods have spin only where it found one. In a bond or a structure the slab's atoms are marked (s) and the layer's (l), and z is from the slab's highest atom under the layer alone. Atoms count as bonded within 1.22 times the sum of their covalent radii plus 0.1 Å, and hollows of different stacking aren't told apart. Wavenumbers are with the slab held still, so by the reduced mass the stretch of a bond to one of its atoms is too low, by up to about half where that atom is much the lighter. The layer is held still too, so the stretch of a heavy atom's bond to one of its light atoms can be several times too low. The layer's copies are spectators, and whatever the equation names is added to them. Every structure has that same count, which stay whole on the slab but are arranged anew, and its energy is taken against the layer alone, as its own search arranged it, which needn't be the lowest way. What is added can squeeze the spectators into the rest of a small cell, which can cost more than on a wide face at this coverage. Only a metal atom that is added, bare or in a complex, may bond to spectators, and not if one of its ligands is their like. Any other bond to one counts as another species, and so as another step. Whether such a layer would form, or last at a process's temperature, isn't tested here. Each reactant and product is at its lowest found, in a cell of its own with the whole layer. But AlH3(N(CH3)3)* was sought by landing the free molecule, so a lower form may lie behind a barrier. A path may pass through such a form, and the values still count from the given one.", "the_layer_alone_in_rev-vdW-DF2": {"copies_by_their_bonds": {"C to 1 Al": 10, "C to 1 Al and 2 Ti; H to 1 Ti (×2)": 2}, "it_rebuilds_the_face": "It moves atoms of the slab by up to about 1.5 Å."}, "search": "The learned potential PET-MAD began 18 scans and 40 guesses with the bonds half made, tried tops in 64 further arrangements of the spectators, and refined the lowest. DFT tried 1 of its lowest paths, and a lower one may exist. Moves between sites, of the spectators too, are taken to be faster than the step.", "known_errors": ["Against 15 barriers of small molecules on Ru, Rh, Ir and NiAl, derived from measurements (three are those of functionals that match molecular beams, one of them RPBE), the mean absolute error was 0.41 eV (46% of the mean size) in rev-vdW-DF2, 0.50 (55%) in r²SCAN+rVV10, 0.35 (39%) in optB88-vdW and 0.16 (18%) in RPBE. On average rev-vdW-DF2 put the 7 from the gas 0.56 eV (77%) too low, the 5 splittings on the surface 0.29 eV (31%) too low and the 3 recombinations 0.28 eV (22%) too high. In rev-vdW-DF2, 29 differences between them of over 0.2 eV (0.87 on average) were 58% off, and 86% had the right sign. So rev-vdW-DF2 missed our pass mark (0.2 eV and 25%, with differences under 50% off and 85% right in sign). RPBE met it. Trends between faces are barely tested. No measured case had a halogen, a precursor or a large ligand, or was on Mo or a silicide.", "In all 26 whole reactions that were checked against tabulated enthalpies (of metal halides, carbonyls and RuO₄), all four methods put the way from the gaseous precursor to the film too far uphill, by a mean 1.6 to 1.9 eV a molecule (47% to 57% of the mean size). Their spread doesn't show this error, and how it's shared among the steps is unknown.", "That check is of clean faces. Among spectators only two values were checked, water's binding among O on Ru and CO's barrier to burning among O on Rh (with 0.44 of a layer, against the measured 0.5), and the mean absolute error was 0.18 eV (20% of the mean size) in rev-vdW-DF2, 0.33 (37%) in r²SCAN+rVV10, 0.18 (21%) in optB88-vdW and 0.27 (30%) in RPBE. These are too few for a pass.", "A lower arrangement may exist. A fragment that is no step's reactant has seldom had such a start.", "Of 161 random states and tops on covered faces, a search twice as long from another seed found one lower by over 0.1 eV for 29 (18%), by 1.12 eV at most, and only a higher one for 25. It found one for 1 of the 2 that had none.", "In 14 random cases with no spin in the narrower cells, VASP's r²SCAN+rVV10 gave the saddles' heights over their two ends within 0.008 eV of this program's on average (1.0% of their mean size), and 0.04 eV at worst."], "outcome": "The top is a saddle that was converged on DFT's forces, with a negative curvature along its mode. DFT relaxations from its two sides gave the structures before and after it. Those could stop at 0.05 eV/Å, so either may be a shelf and no true minimum.", "top_above_the_reactants_eV": {"covered": {"rev-vdW-DF2": 0.78, "r²SCAN+rVV10": 0.84, "optB88-vdW": 0.8, "RPBE": 0.91, "range": "0.13 eV, 16% of their mean size (0.06 eV without RPBE)"}, "clean": {"rev-vdW-DF2": 0.22, "r²SCAN+rVV10": 0.23, "optB88-vdW": 0.28, "RPBE": 0.3}}, "top_above_the_free_molecule_eV": {"covered": {"rev-vdW-DF2": -0.68, "r²SCAN+rVV10": -0.91, "optB88-vdW": -0.69, "RPBE": 0.84, "range": "1.75 eV, 224% of their mean size (0.23 eV without RPBE)", "signs": "differ, but only by RPBE's"}, "clean": {"rev-vdW-DF2": -1.68, "r²SCAN+rVV10": -1.94, "optB88-vdW": -1.55, "RPBE": -0.74}}, "rise_of_the_top_from_the_clean_face_eV": {"rev-vdW-DF2": 1.0, "r²SCAN+rVV10": 1.03, "optB88-vdW": 0.85, "RPBE": 1.58, "range": "0.73 eV, 65% of their mean size (0.18 eV without RPBE)", "signs": "agree"}, "entrance": "PET-MAD pressed the molecule through the layer onto the slab and lifted it off in several ways, and DFT relaxed only the highest point of the lowest one or two, with the height of its centre held and springs that keep its bonds from stretching far, which can raise it. A point whose layer then moved by over 0.8 Å is passed over, so the easiest way in may be lower. It lay 4.8 Å from the slab, and at 0.20 eV against the free molecule in rev-vdW-DF2. It was still 1.5 Å above the layer there, so that energy probably comes from bending the molecule or rearranging the layer, which weren't told apart. It may be a real cost of getting ready to bind, or may be the search's. The layer moved by up to 0.5 Å in that relaxation, so a point further in may lie higher.", "rates": {"about": "By transition-state theory, at kT/h over the highest in free energy of the top and the two sides, with no tunnelling, diffusion or count of equivalent paths. Where two fragments meet, a constant is per site, and is to be multiplied by both coverages. The adsorbate's atoms vibrate harmonically on a rigid slab, with imaginary modes and those under 50 cm⁻¹ raised to that, which understates the entropy of what is loosely bound. They leave out the layer's own vibrations and the entropy of its arrangements. The products apart have no energy here, so no rise to them is counted.", "°C": [200, 300, 400], "forward": {"rev-vdW-DF2_zero_point_change_to_the_top_eV": -0.05, "rev-vdW-DF2_prefactor_over_the_top_at_300_°C_per_s": "9.2e+12", "log10_rate_constant_per_s": {"rev-vdW-DF2": [5.1, 6.5, 7.5], "r²SCAN+rVV10": [4.5, 6.0, 7.1], "optB88-vdW": [4.9, 6.3, 7.4], "RPBE": [3.7, 5.4, 6.6], "range": [1.4, 1.1, 0.9], "range_without_RPBE": [0.6, 0.5, 0.4]}}, "from_the_gas": {"about": "Of an ideal gas that is trapped at every collision, and then either leaves or takes this step, on 15 sites a nm². It assumes a free way to where the path begins, which may be a ready hole in the layer, so the real chance may be orders of magnitude lower.", "collisions_per_site_and_s_at_10_Pa": [8600.0, 7800.0, 7200.0], "log10_chance_per_collision_if_the_way_in_is_free": {"rev-vdW-DF2": [0.0, -0.1, -0.5], "r²SCAN+rVV10": [0.0, 0.0, 0.0], "optB88-vdW": [0.0, -0.1, -0.4], "RPBE": [-14.6, -12.9, -11.7], "range": [14.6, 12.9, 11.7], "range_without_RPBE": [0.0, 0.1, 0.5]}}}, "in_rev-vdW-DF2": {"apart": {"AlH3(N(CH3)3)*": "Al to 4 Al and 1 Ti; H to 1 Al (×3)"}, "along_the_path": {"before": {"eV_against_the_top_on_the_structures_mesh": -0.77, "parting_Al1–H16_Å": 1.85, "bonded": "Al to 4 Al and 1 Ti; H to 1 Al (×3)"}, "top": {"eV_against_the_top_on_the_structures_mesh": 0.0, "parting_Al1–H16_Å": 2.71, "bonded": "Al to 4 Al and 1 Ti; H to 1 Al (×2); H to 2 Al"}, "after": {"eV_against_the_top_on_the_structures_mesh": -0.37, "parting_Al1–H16_Å": 3.34, "bonded": "Al to 4 Al and 1 Ti; H to 1 Al (×2); H to 2 Al and 1 Ti"}}, "at_the_top": {"bonds_to_the_slab_Å": {"Al1–Al(s)": [2.56, 2.65, 3.08, 3.09], "Al1–Ti(s)": [2.69], "H15–Al(s)": [1.83], "H16–Al(s)": [1.78, 1.79], "H17–Al(s)": [1.85]}, "own_bonds_Å": {"Al1–N6": 2.09, "C2–N6": 1.49, "N6–C7": 1.48, "N6–C11": 1.49, "Al1–H15": 1.74, "Al1–H17": 1.72}, "bader_charge_e": -1.27, "bader_charges_e": {"Al1": 1.25, "C2": 0.28, "N6": -1.13, "C7": 0.29, "C11": 0.29}, "work_function_eV": {"the_layer_alone": 4.35, "with_it": 3.52}, "wavenumbers_cm-1": "245i 53 72 86 124 153 187 244 252 289 302 310 338 417 422 495 611 693 804 970 981 990 1019 1036 1076 1079 1140 1207 1226 1228 1284 1318 1384 1388 1408 1419 1420 1428 1430 1445 1449 1455 2928 2929 2933 3014 3016 3017 3046 3048 3051", "to_the_nearest_spectators_Å": ["H3–H(l) 2.15", "H10–H(l) 2.31", "H9–H(l) 2.32"], "structure_Å": "Al1 0.00 0.00 0.54; C2 -1.39 -0.82 2.98; H3 -1.97 -1.44 2.29; H4 -1.83 0.18 3.03; H5 -1.41 -1.29 3.98; N6 0.01 -0.73 2.50; C7 0.63 -2.08 2.57; H8 0.61 -2.46 3.60; H9 0.07 -2.76 1.91; H10 1.67 -2.02 2.22; C11 0.77 0.20 3.38; H12 1.82 0.24 3.06; H13 0.34 1.20 3.31; H14 0.72 -0.16 4.42; H15 1.29 1.11 0.90; H16 2.65 -0.43 0.16; H17 -1.34 1.00 0.95; Ti(s) -0.02 -0.49 -2.11; Al(s) -1.96 -1.91 -0.89; Al(s) 2.08 -1.82 -0.81; Al(s) -1.97 0.93 -0.79; Al(s) 2.10 0.99 -0.75; H(l) -2.45 -3.52 2.15; H(l) 3.24 -3.69 1.91; H(l) 0.36 -4.78 0.81"}}, "doubts": ["Some of these results are doubtful; see the notes after them."], "notes_on_the_results": {"doubts": ["AlH3(N(CH3)3)*, with the layer, moves an atom of the slab by about 1.83 Å, so it doesn't simply lie on the face as that was cut.", "On PET-MAD 15 of 112 starts of AlH3(N(CH3)3)* broke up, so it may split where it reaches the slab, as most of those starts put it in a ready hole in the layer. Its state is only the lowest that stayed whole.", "The top, with the layer, moves an atom of the slab by about 1.8 Å, so it doesn't simply lie on the face as that was cut.", "The top is taken against the reactant's rearranged layer too.", "The layer itself may not last. In rev-vdW-DF2 a structure of it in which one of the slab's atoms left its site lay 0.18 eV lower, and was set aside."]}, "run_times": ["a search for a fragment's layers with the learned potential PET-MAD (172 atoms): 9,040 s on 16 vCPUs (AMD EPYC).", "anneals by molecular dynamics, and relaxations with a learned potential, and not DFT (132 atoms): 129 s on one shared H100.", "relaxations with a learned potential, and not DFT (132 atoms): 3 s on one shared H100.", "rev-vdW-DF2 relaxation of a slab in our DFT code, 5 runs (132 atoms): 113 to 593 s each on 16 vCPUs (AMD EPYC, Intel Xeon).", "rev-vdW-DF2 single point on a slab in our DFT code, with a search for lower electronic states, 6 runs (132 to 149 atoms): 31 to 620 s each on 16 vCPUs (AMD EPYC, Intel Xeon).", "a search for a fragment's poses with the learned potential PET-MAD (101 atoms): 606 s on 16 vCPUs (AMD EPYC).", "a search for a step's saddles with the learned potential PET-MAD, 2 runs (101 to 149 atoms): 1,276 to 3,138 s each on 16 vCPUs (AMD EPYC, Intel Xeon).", "a search for a fragment's poses among spectators with the learned potential PET-MAD (149 atoms): 4,200 s on 16 vCPUs (Intel Xeon).", "rev-vdW-DF2 search for a saddle and its ends in our DFT code, with the learned potential PET-MAD choosing the steps (149 atoms): 1,247 s on 16 vCPUs (Intel Xeon).", "r²SCAN+rVV10 single point on a slab in our DFT code, with a search for lower electronic states, 3 runs (132 to 149 atoms): 484 to 607 s each on 16 vCPUs (AMD EPYC, Intel Xeon).", "optB88-vdW single point on a slab in our DFT code, with a search for lower electronic states, 3 runs (132 to 149 atoms): 51 to 185 s each on 16 vCPUs (AMD EPYC, Intel Xeon).", "RPBE single point on a slab in our DFT code, with a search for lower electronic states, 3 runs (132 to 149 atoms): 41 to 82 s each on 16 vCPUs (AMD EPYC, Intel Xeon).", "rev-vdW-DF2 force constants of an adsorbate by finite differences in our DFT code, 3 runs (149 atoms): 431 to 2,044 s each on 16 vCPUs (AMD EPYC, Intel Xeon)."]}